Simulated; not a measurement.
{"formula": "Ni3MoO4(TeO3)2", "space_group": "P2_12_12_1", "property": "altermagnetism and spin splitting", "method": {"name": "r²SCAN+U (U = 2.4 eV on Ni and 2.7 eV on Mo)", "program": "dft", "known_error": "Its classing of a given order agreed with a second analysis for all 137 antiferromagnets in our tests, and r²SCAN overstated the largest splitting by 40% in the one metal that we set against photoemission (Yang et al., arXiv:2405.12575)."}, "notes": ["These values belong to the calculated collinear order, which may well not be the real one, and another order would have others.", "The remaining notes are on the crystal's structure and ground state.", "In our tests on oxides of divalent Mn or Ni, the gap in r²SCAN with a U was mostly too narrow, by up to 1.8 eV.", "r²SCAN+U can choose the wrong magnetic order, or give one to a crystal that really has none."], "structure": {"cell": {"a": 4.963, "b": 10.204, "c": 17.629}, "sites": [["Ni", "4a", 0.2003, 0.2182, 0.0669], ["Ni", "4a", 0.2475, 0.0382, 0.2299], ["Ni", "4a", 0.2479, 0.3903, 0.2158], ["Mo", "4a", 0.2041, 0.5139, 0.8975], ["Te", "4a", 0.1918, 0.7216, 0.1839], ["Te", "4a", 0.1935, 0.0323, 0.9183], ["O", "4a", 0.0422, 0.2129, 0.2307], ["O", "4a", 0.0682, 0.6503, 0.6175], ["O", "4a", 0.0717, 0.1442, 0.7154], ["O", "4a", 0.0732, 0.5774, 0.4556], ["O", "4a", 0.0789, 0.4203, 0.7079], ["O", "4a", 0.0772, 0.4421, 0.3183], ["O", "4a", 0.0803, 0.9793, 0.3319], ["O", "4a", 0.0841, 0.9154, 0.6279], ["O", "4a", 0.0991, 0.8415, 0.4712], ["O", "4a", 0.1096, 0.6489, 0.9487]], "relaxed_in": "r²SCAN+U (U = 2.4 eV on Ni and 2.7 eV on Mo)", "starting_structure": "a measured one from the Crystallography Open Database"}, "values": {"is_altermagnet": true, "largest_spin_moment_within_a_sphere_μB": 1.69, "wave_type": "d", "mean_splitting_in_the_top_1_eV_of_filled_states_eV": 0.004, "mean_splitting_in_the_bottom_1_eV_of_empty_states_eV": 0.003, "largest_splitting_in_those_filled_states_eV": 0.032, "is_clearly_below_other_sorts_of_order": null, "best_other_order_less_best_altermagnet_meV_per_magnetic_atom": 0.5}, "ground_state": {"method": "r²SCAN+U", "program": "dft", "energy_above_hull_meV_per_atom": 0, "magnetic_order": "antiferromagnetic"}, "notes_on_the_results": {"notes": ["In the calculated order, spins are opposed in all of the Ni2–Ni3 pairs at 3.04 Å and in all at 3.08 Å. An element's sites are numbered as they come in the structure. The real crystal's pattern can be another.", "It is an altermagnet, of d-wave type. No translation or inversion takes one spin's atoms to the other's, but a twofold screw rotation does. So the two spins' bands are split, with a sign that changes across two surfaces through Γ. Of the orders that were searched, the best that isn't an altermagnet lies 0.8 meV per Ni higher. That compares the best order of each sort on the structure and k-points of the search's rougher runs, and so leaves out what each gains by relaxing. An order that alternates from cell to cell is no altermagnet. For each of the 7 distinct ways to double the cell, the one that is most like this order was also run, with no atom moved from this order's own relaxed structure. The lowest of those, which alternates across the (001) planes, lies 0.5 meV per Ni higher. The energy that is given for the best other order counts the lowest of the doubled cells too.", "The splittings leave out spin–orbit coupling, and are between each band and the same band of the other spin at its k-point. A mean splitting is over a mesh of 251 k-points that is skewed to keep off the planes where symmetry allows no splitting. The largest splitting found in the top 1 eV of the filled states is 0.032 eV, between −0.96 and −0.93 eV from the valence top, at a point near k = (0.11, 0.04, 0.17). Bands are paired in order of energy, which understates a splitting where they cross. Here k is in the reciprocal axes of the conventional cell."]}, "run_times": {"this_property": ["r²SCAN+U single point with band energies, 2 runs (64 atoms, 48 k-points, spin-polarised): 5.4 min (bands at 62 k-points) and 5.5 min (bands at 63 k-points) on 16 vCPUs (AMD EPYC).", "r²SCAN+U single point, 8 runs (spin-polarised): from 2.0 min (64 atoms, 48 k-points) to 8.9 min (128 atoms, 24 k-points) on 16 vCPUs (AMD EPYC), summing to 55 min.", "Together these used 18 vCPU-hours."]}}